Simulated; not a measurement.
{"formula": "LaY2Rh", "space_group": "Pnma", "property": "magnetic ground state among collinear orders", "method": {"name": "r²SCAN", "program": "dft", "known_error": "On metals with no moment on V to Ni or in an f shell in our tests, it told rightly whether a magnet has a net moment or is an antiferromagnet in 4 of 7, gave moments to 7 of 18 that have no magnetic order, and made weak magnets' moments several times too large. Its competing phases and elements may have used any of our builds. Put on one zero, their energies agreed within 0.13 meV per atom in nine of ten, but about one magnetic run in fifty ended in another state."}, "notes": ["The moments are spins alone, and a site's is that within a sphere whose radius is about 0.4 of its atom's shortest bond.", "The polarisation is averaged over about 0.1 eV."], "caution": "Some of these results are doubtful; see the notes after them.", "structure": {"cell": {"a": 7.213, "b": 9.745, "c": 6.555}, "sites": [["La", "4c", 0.0495, 0.25, 0.1349], ["Y", "8d", 0.1679, 0.067, 0.6725], ["Rh", "4c", 0.3736, 0.25, 0.9438]], "relaxed_in": "r²SCAN", "starting_structure": "a calculated one from the Alexandria database"}, "values": {"magnetic_order": "ferromagnetic", "kind_of_order_is_decided_in_this_method": true, "net_moment_μB_per_formula_unit": 0.42, "magnetisation_T": 0.043, "site_moments_μB": {"La": 0.04, "Y": 0.04}, "spin_polarisation_at_fermi_level_percent": 16, "list_of_orders": [{"order": "parallel spins", "energy_meV_per_magnetic_atom": 0}, {"order": "no moments", "energy_meV_per_magnetic_atom": 6.3}]}, "ground_state": {"method": "r²SCAN", "program": "dft", "energy_above_hull_meV_per_atom": 0}, "notes_on_the_results": {"notes": ["By their coarse meshes of k-points, the list's energies can be several meV off.", "DFT often gives a metal weak moments that the real one lacks, so this one's may not be real.", "This is the lowest state found from 11 collinear starts. The list's distances and energies, per La or Y or Rh atom, are from rougher runs with fewer k-points, on the structure relaxed from parallel spins. With the two compared states relaxed and with the full k-points, the best other state lies 5.5 meV per La or Y or Rh atom higher."]}}